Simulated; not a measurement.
{"formula": "Nb2GaC", "space_group": "P6_3/mmc", "property": "pair of antisites", "of": {"defect": "Ga and Nb on each other's sites", "charge": 0}, "method": {"name": "r²SCAN supercell, relaxed in a fixed cell", "program": "dft", "known_error": "It wasn't checked against measurement; in seven tests a larger cell changed it by up to 0.34 eV, and may change it by more where the two atoms aren't neighbours or leave their sites."}, "notes": ["Two nearby atoms of unlike elements, from among Ga and Nb, were exchanged in a supercell of 72 atoms that repeats every 9.4 Å, and all atoms were relaxed in the fixed cell."], "values": {"energy_to_exchange_two_nearby_atoms_eV": 3.6}, "structure": {"cell": {"a": 3.139, "c": 13.551}, "sites": [["Nb", "4f", "1/3", "2/3", 0.59], ["Ga", "2c", "1/3", "2/3", 0.25], ["C", "2a", 0, 0, 0]], "relaxed_in": "r²SCAN", "starting_structure": "a calculated one from the Materials Project"}, "ground_state": {"method": "r²SCAN", "program": "dft", "energy_above_hull_meV_per_atom": 0, "magnetic_order": "none"}, "notes_on_the_results": {"notes": ["The pair is Ga–Nb (2.83 Å), whose exchange takes 3.60 eV.", "The mean distance to the atoms that were nearest to each site goes from 2.98 to 2.94 Å with Nb on Ga's site and from 2.18 to 2.24 Å with Ga on Nb's site.", "A learned potential (PET-OMat) gave DFT its first guess, and found no other low minimum by pushing the atoms around this pair, leaving aside any in which it goes back."]}, "run_times": {"this_property": ["The learned potential PET-OMat, relaxations of a supercell with an antisite pair (72 atoms, 1 defect position): 20 s on 16 vCPUs (Intel Xeon).", "r²SCAN relaxation in a fixed cell, 2 runs (72 atoms, 18 k-points): 4.8 min (6 steps) and 8.0 min (4 steps) on 16 vCPUs.", "r²SCAN single point, 3 runs (72 atoms): from 3.5 min (18 k-points, spin-polarised) to 12 min (180 k-points) on 16 vCPUs, summing to 24 min.", "r²SCAN single point, 2 runs (8 atoms): 10 s (162 k-points) and 32 s (1,620 k-points) on 4 vCPUs (Intel Xeon).", "Together these used 9.9 vCPU-hours.", "Its runs, timed or not, include those on the perfect crystal."]}}